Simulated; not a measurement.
{"material": "amorphous HfAl₂O₅", "defect": "Ca in place of Hf", "method": "These results are calculated by density functional theory, in the hybrid HSE06 unless a key names another functional. The film is modelled by 6 periodic cells, with no surface, which were chosen from 8 for a low energy and a wide gap. First the learned potential PET-MAD-S 1.6 quenched them from the melt at about 70 K/ps, with springs to keep hot anions from pairing. r²SCAN then aged each by keeping whichever of over 100 local disturbances lowered it, and r²SCAN+rVV10 relaxed it to zero stress. Plain r²SCAN then relaxed its atoms once more. Each site is a random Hf atom of a cell. The film only relaxes about the defect, and isn't melted or annealed with it, so an impurity that was there during growth may be bonded otherwise. Our plane-wave PAW DFT code relaxed each charge at fixed volume and spin, first in r²SCAN (500 eV) from distorted starts and from the neighbouring charges' structures, and then in HSE06 (450 eV) from the best of those, at the k-point (¼, ¼, ¼), with Γ too for the band edges. Spin–orbit coupling and zero-point motion are left out. Charged cells have Kumagai and Oba's correction, and vertical levels that of Gake et al., both in our own code, with the film's dielectric constants from perturbation theory in r²SCAN, at Γ in one to three of its cells.", "known_error": "In our tests, mostly on vacancies, H and main-group guests in oxides and nitrides, a site's thermodynamic level in HSE06 moved by 0.05 eV in VASP at the same structures (root mean square), by 0.2 in a cell four times as large, and by 0.2 with 60% more starts, which moved a mean of six sites by 0.1. Most hardly moved, and a few by 1 eV or more. Those starts moved HSE06's vertical levels by 0.4 eV, and formation energies in both HSE06 and r²SCAN by 0.2, apart from two sites in Si₃N₄. Where we compared them, HSE06's gaps of such cells lay from about 1.5 eV under measured ones (SiO₂ and AlN) to about 1 over (Nb₂O₅), so whether a level near an edge is in a real film's gap isn't settled.", "check_against_measurements": "In HSE06, eleven vertical levels in amorphous oxides were 0.9 eV from measured absorption, photoemission and detrapping energies (root mean square), which misses our bar of 0.6, though an absorption also has the attraction that these leave out. The error in a change was 1.2 eV, against 2.1 for predicting none. HSE06's thermodynamic levels in two silicate glasses failed against redox potentials in melts: under 80% of pairs were in order, and changes were worse than predicting none. A melt compensates each charge and these cells don't, and the errors follow the defect's charge, by about 1 eV for each unit.", "definitions": "A level is the Fermi level at which two relaxed charges are equal in energy, whatever barrier lies between them. A vertical level keeps the atoms of its first charge, and has no attraction between electron and hole. Each method's edges are its own highest filled and lowest empty levels of the same cell with nothing added. They can be tail states, and they and the film's own traps can lie on the miscoordinated atoms that a fast quench leaves. U is the level at which a charge gains an electron less that at which it loses one. It is given only at sites where every carrier is on or beside the defect, and the spin on the Ca changes in both steps with no bond between anions made or broken, so its mean needn't be the difference of the mean levels. A carrier counts as spread if under about half of it lies in a sphere of 15 atoms' volume. So small a cell can't hold a shallow, hydrogen-like state. A state with no unpaired electron is spin-restricted. Each method has its own state of each charge, which is the lowest that it found, except that one with a spread carrier has to be 0.7 eV lower to count, and one with a carrier trapped elsewhere 0.5 eV. Charges that weren't tried can be lower, as the film itself can trap further carriers. A bond is any contact within 0.45 Å of the covalent radii's sum that no third atom bridges at over 80°. Formation energies have the Fermi level at the method's own valence edge, and exchange atoms with fcc Ca and hcp Hf. They leave out what the glass itself gained, where undoing the defect shows a gain. If the Ca held all the change, its formal valence would be the charge plus 4. An atom's spin or share is that in its Voronoi cell.", "charges_tried": ["0", "−1", "−2"], "site": "4 of 6", "place_angstrom": [0.94, 0.61, 0.81], "bonds_of_the_Hf_that_was_there_in_r2scan": "O at 2.00, O at 2.01, O at 2.03, O at 2.05, O at 2.07, O at 2.20 Å", "the_host_cells_atoms_by_number_of_bonds_in_r2scan": {"Al": {"4": 11, "5": 14, "6": 3}, "Hf": {"5": 1, "6": 5, "7": 7, "8": 1}, "O": {"3": 56, "4": 14}}, "structure_before_relaxing_made_from_the_r2scan_host": {"lattice_angstrom": [[10.934, -0.14, -0.253], [-0.141, 10.723, 0.307], [-0.256, 0.307, 10.741]], "positions_angstrom": {"Al1": [0.9, 2.64, 5.91], "Al2": [6.84, 1.38, 4.79], "Al3": [3.0, 7.56, 7.32], "Al4": [10.13, 5.94, 3.9], "Al5": [8.46, 6.09, 8.1], "Al6": [3.9, 10.09, 0.85], "Al7": [1.89, 6.0, 2.63], "Al8": [7.35, 5.9, 5.12], "Al9": [3.39, 3.3, 1.44], "Al10": [8.33, 7.01, 1.86], "Al11": [2.04, 9.38, 3.43], "Al12": [5.08, 3.22, 9.23], "Al13": [4.95, 5.26, 10.71], "Al14": [5.94, 6.22, 2.27], "Al15": [8.97, 0.22, 1.01], "Al16": [9.82, 8.04, 5.86], "Al17": [10.55, 1.04, 7.69], "Al18": [1.89, 9.73, 9.58], "Al19": [10.2, 8.96, 8.16], "Al20": [4.28, 7.53, 0.59], "Al21": [4.8, 0.83, 2.6], "Al22": [3.01, 4.69, 5.43], "Al23": [5.06, 3.91, 3.64], "Al24": [5.84, 6.25, 7.98], "Al25": [6.7, 0.94, -0.03], "Al26": [0.56, 5.75, 6.93], "Al27": [4.24, 2.04, 6.36], "Al28": [8.37, 3.32, 3.87], "Hf29": [4.0, 7.22, 4.4], "Hf30": [5.2, 9.39, 6.72], "Hf31": [0.33, 3.38, 2.32], "Hf32": [2.12, 2.41, 9.11], "Hf33": [7.44, 0.82, 7.65], "Hf34": [1.56, 6.05, 10.22], "Hf35": [10.25, 0.5, 3.95], "Hf36": [8.27, 3.82, 0.59], "Hf37": [10.69, 8.16, 0.79], "Hf38": [6.69, 8.68, 10.14], "Hf39": [10.09, 3.58, 8.93], "Hf40": [7.44, 9.19, 4.22], "Hf41": [1.86, 10.45, 6.56], "O42": [3.47, 10.21, 2.67], "O43": [1.66, 6.58, 8.1], "O44": [9.22, 10.41, 8.23], "O45": [0.13, 1.85, 9.86], "O46": [1.21, 11.11, 8.51], "O47": [4.93, 4.64, 1.82], "O48": [6.63, 3.05, 3.89], "O49": [6.11, 0.31, 3.58], "O50": [8.25, 7.4, 5.01], "O51": [1.39, 4.44, 6.02], "O52": [7.1, 5.65, 6.84], "O53": [1.16, 10.37, 4.58], "O54": [1.91, 2.19, 1.54], "O55": [6.97, 10.4, 6.09], "O56": [7.01, 7.81, 2.64], "O57": [2.44, 1.8, 5.98], "O58": [3.19, 5.27, 3.77], "O59": [5.22, 0.73, 0.87], "O60": [6.11, 3.84, 10.69], "O61": [9.22, 3.45, 2.39], "O62": [10.06, 10.07, 0.39], "O63": [6.19, 1.78, 9.06], "O64": [8.75, 7.68, 0.3], "O65": [9.27, 7.61, 7.56], "O66": [0.29, 8.8, 9.83], "O67": [1.02, 6.71, 1.07], "O68": [3.43, 6.35, 10.47], "O69": [-0.01, 1.0, 6.14], "O70": [8.74, 4.92, 4.53], "O71": [2.76, 9.15, 8.17], "O72": [6.19, 1.91, 6.39], "O73": [0.29, 9.06, 6.97], "O74": [4.41, 7.23, 2.35], "O75": [7.53, 10.19, 0.2], "O76": [0.53, 2.8, 7.7], "O77": [6.3, 9.81, 8.47], "O78": [2.5, 0.6, 10.35], "O79": [4.18, 0.24, 6.24], "O80": [8.42, 4.79, 9.39], "O81": [3.49, 6.19, 6.14], "O82": [5.21, 9.02, 0.2], "O83": [3.61, 3.36, 10.44], "O84": [7.11, 7.07, 8.9], "O85": [5.04, 4.98, 8.83], "O86": [10.49, 1.15, 1.88], "O87": [10.36, 3.62, 0.23], "O88": [-0.1, 6.77, 5.61], "O89": [3.15, 8.67, 5.77], "O90": [0.32, 2.59, 4.22], "O91": [8.98, 2.14, 7.96], "O92": [8.61, 1.71, 4.59], "O93": [10.08, 5.15, 7.61], "O94": [7.62, 5.42, 1.79], "O95": [0.99, 9.52, 2.05], "O96": [8.11, 1.76, 0.65], "O97": [5.64, 8.34, 5.02], "O98": [4.2, 2.47, 2.83], "O99": [4.32, 3.54, 5.32], "O100": [2.15, 4.62, 1.44], "O101": [9.31, 9.54, 5.07], "O102": [4.77, 7.62, 7.74], "O103": [9.88, 7.18, 2.62], "O104": [5.92, 6.62, 0.36], "O105": [5.86, 5.68, 4.08], "O106": [2.15, 7.62, 3.52], "O107": [1.23, 4.25, 9.55], "O108": [3.85, 2.57, 8.04], "O109": [8.52, 10.3, 2.91], "O110": [0.46, 5.19, 3.32], "O111": [2.63, 8.92, 11.02], "Ca112": [0.94, 0.61, 0.81]}}, "gap_in_hse06_ev": 5.54, "gap_in_r2scan_ev": 4.41, "levels": [{"charges": "0/−1", "above_valence_edge_in_hse06_ev": 1.77, "below_conduction_edge_in_hse06_ev": 3.77, "above_valence_edge_in_r2scan_ev": 0.67, "notes_on_hse06": ["Here the spin changes on the atoms beside the Ca, and hardly on the Ca itself."]}, {"charges": "−1/−2", "above_valence_edge_in_hse06_ev": 1.49, "below_conduction_edge_in_hse06_ev": 4.05, "above_valence_edge_in_r2scan_ev": 0.77, "notes_on_hse06": ["Here the spin changes on the atoms beside the Ca, and hardly on the Ca itself."]}, {"charges": "0/−2", "above_valence_edge_in_hse06_ev": 1.63, "below_conduction_edge_in_hse06_ev": 3.91, "above_valence_edge_in_r2scan_ev": 0.72}], "vertical_levels": [{"from_charge": "−1", "to_charge": "−2", "above_valence_edge_in_hse06_ev": 3.38, "below_conduction_edge_in_hse06_ev": 2.16}, {"from_charge": "−2", "to_charge": "−1", "above_valence_edge_in_hse06_ev": 0.23, "below_conduction_edge_in_hse06_ev": 5.31}], "states_in_hse06": [{"charge": "0", "unpaired_electrons": 0, "carriers": "on or beside the defect", "lowest_of_the_charges_tried_at_fermi_levels": "below 1.63 eV", "formation_energy_in_r2scan_ev": 5.99, "bonds_of_the_added_Ca": "O at 2.12, O at 2.15, O at 2.17, O at 2.23, O at 2.37, O at 2.72 Å", "new_bonds_between_anions": ["O62–O75 at 1.45 Å"], "other_minima": [{"uncorrected_energy_over_this_in_hse06_ev": 0.08, "unpaired_electrons": 0}, {"uncorrected_energy_over_this_in_hse06_ev": 0.26, "unpaired_electrons": 0}, {"uncorrected_energy_over_this_in_hse06_ev": 0.73, "unpaired_electrons": 2, "carriers": "some trapped elsewhere in the film"}], "unpaired_electrons_tried_in_either_method": [0, 2], "starts": {"HSE06": 4, "r²SCAN": 25}, "largest_force_ev_per_angstrom": 0.022, "relaxed_positions_of_atoms_that_moved_over_0.15_angstrom": {"Al11": [1.88, 9.39, 3.31], "Al12": [4.96, 3.26, 9.05], "Al15": [8.99, 0.47, 1.28], "Al25": [6.48, 1.66, 0.11], "O42": [3.3, 10.28, 2.56], "O49": [5.87, 0.31, 3.76], "O62": [9.42, 10.0, 0.4], "O64": [8.7, 7.54, 0.3], "O66": [0.25, 9.06, 9.89], "O75": [8.06, 10.05, -0.12], "O78": [2.73, 0.66, 10.16], "O95": [0.59, 9.43, 2.15], "O100": [2.25, 4.74, 1.38], "O108": [3.73, 2.68, 7.93], "O109": [8.28, 10.45, 3.01]}}, {"charge": "−1", "unpaired_electrons": 1, "carriers": "on or beside the defect", "formation_energy_in_r2scan_ev": 6.66, "correction_included_in_hse06_ev": 0.33, "bonds_of_the_added_Ca": "O at 2.13, O at 2.19, O at 2.21, O at 2.21, O at 2.42, O at 2.49, O at 2.70 Å", "atoms_with_most_spin": [{"atom": "O45", "spin": 0.57, "from_the_added_atom_angstrom": 2.5, "bonds": "Al at 1.98, Hf at 2.17, Hf at 2.18, Ca at 2.49 Å"}, {"atom": "O76", "spin": 0.38, "from_the_added_atom_angstrom": 4.3, "bonds": "Al at 1.98, Al at 2.02, Hf at 2.20, Hf at 2.26 Å"}], "other_minima": [{"uncorrected_energy_over_this_in_hse06_ev": 0.13, "unpaired_electrons": 1}], "unpaired_electrons_tried_in_either_method": [1], "starts": {"HSE06": 4, "r²SCAN": 16}, "largest_force_ev_per_angstrom": 0.034, "relaxed_positions_of_atoms_that_moved_over_0.15_angstrom": {"Al15": [9.14, 0.22, 0.94], "Al19": [10.37, 9.05, 8.1], "Al27": [4.22, 2.02, 6.51], "Hf32": [2.2, 2.66, 9.54], "Hf34": [1.45, 6.43, 10.06], "O42": [3.3, 10.29, 2.54], "O43": [1.64, 6.64, 7.95], "O45": [0.15, 1.92, 9.69], "O46": [0.77, 10.65, 8.54], "O54": [2.09, 2.3, 0.91], "O57": [2.43, 1.73, 6.15], "O62": [10.15, 9.98, 0.27], "O66": [0.34, 8.43, 9.79], "O73": [0.33, 8.98, 6.8], "O76": [0.71, 2.75, 7.91], "O78": [2.7, 0.59, 10.01], "O80": [8.5, 4.93, 9.43], "O83": [3.75, 3.69, 10.48], "O90": [0.49, 2.51, 4.18], "O95": [0.67, 9.27, 2.4], "O100": [2.11, 4.5, 1.74], "O103": [9.8, 7.04, 2.59], "O107": [1.14, 4.54, 9.63], "O108": [3.86, 2.64, 8.18], "Ca112": [1.2, 0.36, 0.94]}}, {"charge": "−2", "unpaired_electrons": 0, "lowest_of_the_charges_tried_at_fermi_levels": "above 1.63 eV", "formation_energy_in_r2scan_ev": 7.43, "correction_included_in_hse06_ev": 0.9, "bonds_of_the_added_Ca": "O at 2.13, O at 2.20, O at 2.20, O at 2.21, O at 2.29, O at 2.42, O at 2.87 Å", "other_minima": [{"uncorrected_energy_over_this_in_hse06_ev": 0.06, "unpaired_electrons": 0}], "unpaired_electrons_tried_in_either_method": [0], "starts": {"HSE06": 3, "r²SCAN": 11}, "largest_force_ev_per_angstrom": 0.011, "relaxed_positions_of_atoms_that_moved_over_0.15_angstrom": {"Al19": [10.37, 9.08, 8.11], "Hf32": [2.08, 2.63, 9.5], "Hf34": [1.45, 6.42, 10.04], "O42": [3.33, 10.26, 2.55], "O43": [1.66, 6.63, 7.93], "O46": [0.8, 10.68, 8.56], "O54": [2.05, 2.28, 0.95], "O62": [10.06, 9.91, 0.3], "O66": [0.34, 8.44, 9.79], "O73": [0.32, 8.98, 6.82], "O78": [2.7, 0.57, 10.03], "O83": [3.72, 3.65, 10.46], "O95": [0.71, 9.26, 2.33], "O100": [2.12, 4.49, 1.75], "O103": [9.79, 7.05, 2.59], "O107": [1.15, 4.54, 9.62], "Ca112": [1.11, 0.38, 0.84]}}]}